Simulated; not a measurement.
{"series": "Ions by the loss of OtBu from Zn(OtBu)X, in the gas", "what_changes": "the ligand X", "about": "These values are gathered from the members' own records, and the series may have further members that aren't given here. A pair of members is compared in the methods that have both. The methods disagree on it if two put it in opposite orders, each by more than any stated margin, and it's otherwise too close to tell if one is within that margin. Signs are counted likewise. A percentage is null where the mean size is within the margin. Agreement between methods doesn't show that they're right.", "quantities": [{"quantity": "the threshold at 0 K of dissociative attachment, with the electron on what is lost, in eV", "methods_and_checks": ["A threshold is the least energy that an electron has to bring for the parts at rest, with no barrier or resonance calculated, and a negative one means that the step gives out energy. Single points in PySCF, in a triple-zeta basis with diffuse functions (quadruple zeta for CCSD(T)), on ωB97X-D3(BJ) structures, with a shared spin–orbit shift and, unless the value is vertical, zero-point energy. A member may never have been made. Each ion has the lowest form that any start reached. Other isomers weren't searched for, and may lie lower. Thresholds of attachment aren't checked against measurements."], "members": [{"member": "e⁻ + ZnH(OtBu) → ZnH + OtBu⁻ (X = H)", "ωB97M-V": 2.03, "PBE0-D3(BJ)": 1.96, "r²SCAN-D4": 1.94, "B2GP-PLYP-D3(BJ)": 2.08, "CCSD(T)": 2.23}, {"member": "e⁻ + ZnMe(OtBu) → ZnMe + OtBu⁻ (X = Me)", "ωB97M-V": 2.05, "PBE0-D3(BJ)": 1.99, "r²SCAN-D4": 1.97, "B2GP-PLYP-D3(BJ)": 2.08}, {"member": "e⁻ + ZnEt(OtBu) → ZnEt + OtBu⁻ (X = Et)", "ωB97M-V": 2.01, "PBE0-D3(BJ)": 1.93, "r²SCAN-D4": 1.91, "B2GP-PLYP-D3(BJ)": 2.02}, {"member": "e⁻ + ZnCl(OtBu) → ZnCl + OtBu⁻ (X = Cl)", "ωB97M-V": 1.84, "PBE0-D3(BJ)": 1.78, "r²SCAN-D4": 1.77, "B2GP-PLYP-D3(BJ)": 1.87}, {"member": "e⁻ + Zn(OtBu)2 → Zn(OtBu) + OtBu⁻ (X = OtBu, tert-butoxo)", "ωB97M-V": 1.93, "PBE0-D3(BJ)": 1.86, "r²SCAN-D4": 1.82, "B2GP-PLYP-D3(BJ)": 1.94}], "agreement": {"margin": 0.05, "all methods": {"on_each_member's_sign": {"agree": 5, "disagree": 0}, "on_each_pair's_order": {"agree": 6, "disagree": 0, "too_close_to_tell": 4}}, "PBE0-D3(BJ) against ωB97M-V": {"on_each_member's_sign": {"agree": 5, "disagree": 0}, "on_each_pair's_order": {"agree": 7, "disagree": 0, "too_close_to_tell": 3}, "mean_difference": -0.068, "mean_absolute_difference_as_percent_of_the_mean_size": 3.4, "mean_absolute_difference_in_changes_between_members_as_percent_of_their_mean_size": 9.6}, "r²SCAN-D4 against ωB97M-V": {"on_each_member's_sign": {"agree": 5, "disagree": 0}, "on_each_pair's_order": {"agree": 6, "disagree": 0, "too_close_to_tell": 4}, "mean_difference": -0.09, "mean_absolute_difference_as_percent_of_the_mean_size": 4.6, "mean_absolute_difference_in_changes_between_members_as_percent_of_their_mean_size": 19.2}, "B2GP-PLYP-D3(BJ) against ωB97M-V": {"on_each_member's_sign": {"agree": 5, "disagree": 0}, "on_each_pair's_order": {"agree": 7, "disagree": 0, "too_close_to_tell": 3}, "mean_difference": 0.026, "mean_absolute_difference_as_percent_of_the_mean_size": 1.3, "mean_absolute_difference_in_changes_between_members_as_percent_of_their_mean_size": 19.2}}}, {"quantity": "the threshold at 0 K of dissociative ionisation, in eV", "methods_and_checks": ["A threshold is the least energy that an electron has to bring for the parts at rest, with no barrier or resonance calculated, and a negative one means that the step gives out energy. Single points in PySCF, in a triple-zeta basis with diffuse functions (quadruple zeta for CCSD(T)), on ωB97X-D3(BJ) structures, with a shared spin–orbit shift and, unless the value is vertical, zero-point energy. A member may never have been made. Each ion has the lowest form that any start reached. Other isomers weren't searched for, and may lie lower. The check that follows covers only the members that are marked as within it. On 16 measured thresholds of dissociative ionisation (of halomethanes, three hydrides and three carbonyls), ωB97M-V is off by a mean of 0.25 eV (2.1%), which passes the limit of 3% that was set beforehand, as do its trends."], "members": [{"member": "e⁻ + ZnH(OtBu) → ZnH⁺ + OtBu + 2 e⁻ (X = H)", "ωB97M-V": 11.62, "PBE0-D3(BJ)": 11.55, "r²SCAN-D4": 11.76, "B2GP-PLYP-D3(BJ)": 11.77, "CCSD(T)": 11.92}, {"member": "e⁻ + ZnMe(OtBu) → ZnMe⁺ + OtBu + 2 e⁻ (X = Me)", "ωB97M-V": 11.08, "PBE0-D3(BJ)": 10.95, "r²SCAN-D4": 11.12, "B2GP-PLYP-D3(BJ)": 11.14}, {"member": "e⁻ + ZnEt(OtBu) → ZnEt⁺ + OtBu + 2 e⁻ (X = Et)", "ωB97M-V": 10.76, "PBE0-D3(BJ)": 10.58, "r²SCAN-D4": 10.71, "B2GP-PLYP-D3(BJ)": 10.78}, {"member": "e⁻ + ZnCl(OtBu) → ZnCl⁺ + OtBu + 2 e⁻ (X = Cl)", "ωB97M-V": 12.49, "PBE0-D3(BJ)": 12.41, "r²SCAN-D4": 12.61, "B2GP-PLYP-D3(BJ)": 12.62}, {"member": "e⁻ + Zn(OtBu)2 → Zn(OtBu)⁺ + OtBu + 2 e⁻ (X = OtBu, tert-butoxo)", "note": "In ωB97M-V the form found of Zn(OtBu)⁺ lies 0.97 eV above Zn and OtBu⁺ (rearranged), so it's at best metastable, and a loose complex of those would be lower.", "ωB97M-V": 11.72, "PBE0-D3(BJ)": 11.5, "r²SCAN-D4": 11.55, "B2GP-PLYP-D3(BJ)": 11.76}], "agreement": {"margin": 0.05, "all methods": {"on_each_member's_sign": {"agree": 5, "disagree": 0}, "on_each_pair's_order": {"agree": 9, "disagree": 1}}, "PBE0-D3(BJ) against ωB97M-V": {"on_each_member's_sign": {"agree": 5, "disagree": 0}, "on_each_pair's_order": {"agree": 9, "disagree": 0, "too_close_to_tell": 1}, "mean_difference": -0.136, "mean_absolute_difference_as_percent_of_the_mean_size": 1.2, "mean_absolute_difference_in_changes_between_members_as_percent_of_their_mean_size": 9.8}, "r²SCAN-D4 against ωB97M-V": {"on_each_member's_sign": {"agree": 5, "disagree": 0}, "on_each_pair's_order": {"agree": 9, "disagree": 1}, "mean_difference": 0.016, "mean_absolute_difference_as_percent_of_the_mean_size": 0.9, "mean_absolute_difference_in_changes_between_members_as_percent_of_their_mean_size": 19.3}, "B2GP-PLYP-D3(BJ) against ωB97M-V": {"on_each_member's_sign": {"agree": 5, "disagree": 0}, "on_each_pair's_order": {"agree": 9, "disagree": 0, "too_close_to_tell": 1}, "mean_difference": 0.08, "mean_absolute_difference_as_percent_of_the_mean_size": 0.7, "mean_absolute_difference_in_changes_between_members_as_percent_of_their_mean_size": 8.5}}}, {"quantity": "the threshold at 0 K of dissociative attachment, with the electron on what remains, in eV", "methods_and_checks": ["A threshold is the least energy that an electron has to bring for the parts at rest, with no barrier or resonance calculated, and a negative one means that the step gives out energy. Single points in PySCF, in a triple-zeta basis with diffuse functions (quadruple zeta for CCSD(T)), on ωB97X-D3(BJ) structures, with a shared spin–orbit shift and, unless the value is vertical, zero-point energy. A member may never have been made. Each ion has the lowest form that any start reached. Other isomers weren't searched for, and may lie lower. Thresholds of attachment aren't checked against measurements."], "members": [{"member": "e⁻ + ZnH(OtBu) → ZnH⁻ + OtBu (X = H)", "ωB97M-V": 2.98, "PBE0-D3(BJ)": 2.85, "r²SCAN-D4": 2.91, "B2GP-PLYP-D3(BJ)": 3.18, "CCSD(T)": 3.26}, {"member": "e⁻ + ZnMe(OtBu) → ZnMe⁻ + OtBu (X = Me)", "ωB97M-V": 3.02, "PBE0-D3(BJ)": 2.9, "r²SCAN-D4": 2.95, "B2GP-PLYP-D3(BJ)": 3.14}, {"member": "e⁻ + ZnEt(OtBu) → ZnEt⁻ + OtBu (X = Et)", "ωB97M-V": 3.0, "PBE0-D3(BJ)": 2.89, "r²SCAN-D4": 2.94, "B2GP-PLYP-D3(BJ)": 3.13}, {"member": "e⁻ + ZnCl(OtBu) → ZnCl⁻ + OtBu (X = Cl)", "ωB97M-V": 1.46, "PBE0-D3(BJ)": 1.38, "r²SCAN-D4": 1.43, "B2GP-PLYP-D3(BJ)": 1.6}, {"member": "e⁻ + Zn(OtBu)2 → Zn(OtBu)⁻ + OtBu (X = OtBu, tert-butoxo)", "ωB97M-V": 1.99, "PBE0-D3(BJ)": 1.91, "r²SCAN-D4": 1.93, "B2GP-PLYP-D3(BJ)": 2.13}], "agreement": {"margin": 0.05, "all methods": {"on_each_member's_sign": {"agree": 5, "disagree": 0}, "on_each_pair's_order": {"agree": 7, "disagree": 0, "too_close_to_tell": 3}}, "PBE0-D3(BJ) against ωB97M-V": {"on_each_member's_sign": {"agree": 5, "disagree": 0}, "on_each_pair's_order": {"agree": 7, "disagree": 0, "too_close_to_tell": 3}, "mean_difference": -0.104, "mean_absolute_difference_as_percent_of_the_mean_size": 4.2, "mean_absolute_difference_in_changes_between_members_as_percent_of_their_mean_size": 3.4}, "r²SCAN-D4 against ωB97M-V": {"on_each_member's_sign": {"agree": 5, "disagree": 0}, "on_each_pair's_order": {"agree": 7, "disagree": 0, "too_close_to_tell": 3}, "mean_difference": -0.058, "mean_absolute_difference_as_percent_of_the_mean_size": 2.3, "mean_absolute_difference_in_changes_between_members_as_percent_of_their_mean_size": 2.2}, "B2GP-PLYP-D3(BJ) against ωB97M-V": {"on_each_member's_sign": {"agree": 5, "disagree": 0}, "on_each_pair's_order": {"agree": 7, "disagree": 0, "too_close_to_tell": 3}, "mean_difference": 0.146, "mean_absolute_difference_as_percent_of_the_mean_size": 5.9, "mean_absolute_difference_in_changes_between_members_as_percent_of_their_mean_size": 4.1}}}]}